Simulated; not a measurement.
{"material": "amorphous Si₇₀Na₃₀ oxide", "nominal_atomic_percent": {"Na": 11.76, "O": 60.78, "Si": 27.45}, "how_its_cells_were_made": "The learned potential PET-MAD-S 1.6 cooled 6 melts of about 102 atoms (starting temperature 3600 to 4100 K) at 79 to 90 K/ps, with its pressure corrected to DFT's, to 45% of their starting temperature, and then to 300 K in a few ps. VASP, in r²SCAN+rVV10 without spin, then relaxed each glass's atoms and volume at 0 K. Springs kept the hot anions from pairing. So fast a quench leaves more disorder than a real glass has, and the composition may really crystallise or unmix.", "cells": 6, "density": {"method": "The volume that VASP's r²SCAN+rVV10 gave after the learned potential's quench.", "known_error": "It was 4% from the measured density (root mean square) in 45 oxide glasses and dense films.", "g_per_cm3": 2.32}, "thermal_conductivity": {"method": "Calculated by the harmonic theory of Allen and Feldman, in r²SCAN+rVV10 without spin, by our plane-wave PAW DFT code. That relaxed each cell's atoms again at its volume, to 0.003 eV/Å, and found its force constants by perturbation theory, at 500 eV and Γ. They were interpolated to 4×4×4 wavevectors, with the long-ranged forces of the Born charges. A mode's diffusivity sums its couplings to the others by the heat flux, and we gave that sum's delta function a Gaussian's standard deviation of 1.3 meV, which is four spacings of the lower half of the modes. The modes have Bose–Einstein statistics, and the structure is frozen at every temperature. Anharmonicity, the long free paths of sound waves, any electrons' heat and a film's interfaces are left out.", "known_error": "It usually reads low, and it failed its check on films. For about 55 bulk oxide glasses at room temperature, it gave a median 0.8 of the measured value, and 0.65 to 1.1 for eight in ten. About a quarter of those were measured as diffusivities, which we multiplied by our own heat capacities. For 19 oxide and nitride films the median was 0.8 too, but that range was 0.5 to 1.6, and it predicted the changes between one laboratory's films no better than assuming none. In–Zn and In–Ga–Zn oxides read 0.45 to 0.75, and no oxide of Hf or Zr could be checked. Other temperatures are nearly unchecked, and the cold values can be much lower still, as Si₃N₄'s was at 100 K.", "numerical_tests": "In tests on three to fourteen oxide cells each, other k-points, a higher cutoff or HSE06 moved the value at 300 K by under 2%. Twice the atoms moved Al₂O₃'s by 2%, and SiO₂'s by −1 ± 8%. VASP's force constants, with our own sum, agreed within 3% in two cells.", "at_300_k_w_per_m_k": 0.823, "its_standard_error_over_the_cells": 0.03, "by_cell_at_300_k_w_per_m_k": {"1": 0.851, "2": 0.785, "3": 0.733, "4": 0.802, "5": 0.958, "6": 0.807}, "thermal_diffusivity_at_300_k_mm2_per_s": 0.447, "by_temperature_w_per_m_k": {"100 K": 0.437, "150 K": 0.59, "200 K": 0.694, "250 K": 0.768, "300 K": 0.823, "400 K": 0.899, "500 K": 0.948, "600 K": 0.98}}, "minimum_thermal_conductivity": {"method": "Cahill and Pohl's formula, for comparison, with the speeds of sound from Voigt's averages of VASP's r²SCAN+rVV10 elastic constants. For those a learned potential proposed how the ions follow a strain.", "known_error": "For about 75 oxides and nitrides, the value at 300 K was a median 1.0 times the measured one, and 0.7 to 1.6 for eight in ten. Such cells' Young's moduli average about a fifth under the measured ones, so the speeds are probably a tenth low.", "longitudinal_and_transverse_speeds_km_per_s": [5.13, 3.07], "at_300_k_w_per_m_k": 0.95, "at_high_temperature_w_per_m_k": 1.1}, "thermodynamics": {"method": "Our harmonic sums over the same r²SCAN+rVV10 modes of our DFT code, at constant volume.", "known_error": "They weren't checked against measurements. They leave out anharmonicity, expansion, the glass transition and the configurational entropy.", "heat_capacity_j_per_g_k": {"100 K": 0.326, "150 K": 0.483, "200 K": 0.608, "250 K": 0.709, "300 K": 0.792, "400 K": 0.918, "500 K": 1.0, "600 K": 1.06}, "vibrational_entropy_at_300_k_j_per_k_and_mole_of_atoms": 16.8, "zero_point_energy_mev_per_atom": 93.9}, "vibrations": {"method": "Our sums over the same harmonic r²SCAN+rVV10 modes and Allen–Feldman diffusivities of our DFT code, with the cells pooled. A participation ratio is 1 where all atoms share a mode's energy equally.", "known_error": "They weren't checked against measurements. In four cells of various glasses, VASP's wavenumbers agreed within about 5 cm⁻¹ (root mean square). So small a cell describes the lowest band poorly, and overstates a localised mode's participation ratio.", "columns": ["per cent of the modes", "their mean diffusivity in mm²/s", "per cent of the conductivity at 300 K", "their mean participation ratio at Γ", "per cent of the infrared intensity at Γ, by the Born charges of every cell"], "by_wavenumber_per_cm": {"0 to 100": [8.5, 0.713, 20.9, 0.32, 0.5], "100 to 200": [15.0, 0.578, 28.9, 0.36, 1.4], "200 to 300": [13.3, 0.49, 20.2, 0.41, 2.1], "300 to 400": [12.6, 0.365, 12.8, 0.46, 4.3], "400 to 500": [11.9, 0.307, 8.9, 0.45, 10.9], "500 to 600": [4.4, 0.207, 1.9, 0.38, 2.6], "600 to 700": [4.3, 0.27, 1.9, 0.34, 2.6], "700 to 800": [6.4, 0.237, 2.0, 0.26, 5.0], "800 to 900": [3.6, 0.125, 0.5, 0.18, 3.6], "900 to 1000": [3.6, 0.095, 0.2, 0.11, 19.3], "1000 to 1100": [8.6, 0.191, 0.9, 0.21, 33.2], "1100 to 1200": [6.9, 0.259, 0.8, 0.22, 13.0], "1200 to 1300": [1.0, 0.149, 0.1, 0.06, 1.6]}}, "dielectric_response": {"method": "Perturbation theory in r²SCAN+rVV10 by our DFT code, on a shifted 2×2×2 mesh, with the ions' part from the harmonic modes at Γ. One soft mode can dominate that part in a cell, so these are medians over every cell.", "known_error": "These weren't themselves checked against measurements. In 356 oxide cells both constants were a median 2% above those of a method in VASP, whose static constant erred by about 25% against measured oxides. That one was 1.6 to 1.8 times too high for five of nine films with much La or Zr, and only 0.4 to 0.6 of the four highest measured constants, those of Nb₂O₅, SrTa₂O₆, LaLuO₃ and a bismuth borate.", "electronic_dielectric_constant": 2.2, "static_dielectric_constant": 5.58, "mean_born_charges_e": {"Na": 1.06, "O": -1.6, "Si": 3.09}}, "run_times": ["r²SCAN+rVV10 relaxation, perturbation theory with a field and Allen–Feldman sums in our DFT code, 6 runs (102 atoms): 376 to 517 s each on 16 vCPUs (AMD EPYC)."]}